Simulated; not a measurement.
{"formula": "Lu2O3", "space_group": "P-3m1", "property": "lattice thermal conductivity", "of": {"temperature_K": 600}, "method": {"name": "the phonons' Boltzmann equation with three-phonon, four-phonon and isotope scattering, and wave-like tunnelling between branches, on forces from r²SCAN", "program": "The DFT code, phono3py 4.13 and FourPhonon 1.3, with our own scripts for the force constants", "known_error": "In our tests near 300 K, some in PBEsol, crystals that were too anharmonic for this method or had imaginary modes came out at 0.3 to 4 times the measured value."}, "notes": ["Wavevectors q are in the reciprocal axes of the conventional cell.", "The remaining notes are on the crystal's structure and ground state.", "The gap in r²SCAN is typically 20 to 30% too narrow, by our tests."], "caution": "Some of these results are doubtful; see the notes after them.", "values": {"conductivity_W_per_m_K": null}, "structure": {"cell": {"a": 3.566, "c": 5.756}, "sites": [["Lu", "2d", "1/3", "2/3", 0.2494], ["O", "1a", 0, 0, 0], ["O", "2d", "1/3", "2/3", 0.6461]], "relaxed_in": "r²SCAN", "starting_structure": "a calculated one from the Materials Project"}, "ground_state": {"method": "r²SCAN", "program": "dft", "energy_above_hull_meV_per_atom": 81, "magnetic_order": "none"}, "notes_on_the_results": {"notes": ["The conductivity isn't settled, since at 600 K the calculated widths of its phonons are on average 8.5% of their frequencies, and we trust this perturbation theory only up to 8%. The fitted force constants give no imaginary phonon.", "The solution itself came to 2.51 W/(m K), as a mean over directions. That and the figures below may be far off, and count as no values. In our tests, crystals that were too anharmonic mostly came out at 0.4 to 0.9 times their measured conductivities, but CuI at 4 times. The force constants were fitted to the forces in 114 randomly displaced supercells, with Born charges found by perturbation theory with r²SCAN.", "By direction, the solution came to 2.56 W/(m K) in the plane of a and b, and 2.41 along c.", "The heat capacity is 3.08 MJ/(m³ K). In displacements as large as classical thermal motion's, the cubic forces are 21% of the harmonic ones. The strongest bonds set that figure, which says little of a loosely held atom. Over all the modes, most of which carry little heat, the phonons' widths are on average 8.5% of their frequencies. Four-phonon collisions make 24% of the scattering of those that carry the heat.", "Half of the heat is carried by phonons below 74 cm⁻¹, and nine tenths below 417, in a spectrum that reaches 636. Half is carried by free paths of over 3.9 nm, in modes that hold 2.2% of the heat capacity. Half is carried by phonons that are faster than 3.0 km/s, and half by those that live longer than 1.6 ps. These medians follow whichever modes still carry the heat, so more scattering can raise them.", "By frequency, in steps of 50 cm⁻¹ from zero, the shares of the heat are 35, 26, 12, 5, 2, 2, 3, 3, 5 and 2%, with 4% above 500. By branch, counted from the lowest at each wavevector, the first 6 carry 18, 24, 21, 4, 7 and 5%, and the other 9 together 21%.", "These are the 8 modes with the largest shares of the heat on this mesh of 3,179 wavevectors, each with its number of equivalent wavevectors, its frequency, speed and lifetime, and their joint share: branch 3 at q = (1/17, 0, 0), ×6, 34 cm⁻¹, 5.6 km/s, 14 ps, 5.0%; branch 2 at q = (0, 1/17, 1/11), ×6, 29 cm⁻¹, 3.4 km/s, 32 ps, 3.5%; branch 1 at q = (1/17, 0, 0), ×6, 15 cm⁻¹, 3.4 km/s, 19 ps, 2.5%; branch 1 at q = (0, 1/17, 1/11), ×6, 22 cm⁻¹, 3.6 km/s, 20 ps, 2.5%; branch 3 at q = (1/17, 0, 1/11), ×6, 47 cm⁻¹, 5.6 km/s, 7.5 ps, 2.3%; branch 2 at q = (1/17, 1/17, 1/11), ×12, 35 cm⁻¹, 3.8 km/s, 8.4 ps, 1.9%; branch 3 at q = (0, 0, 1/11), ×2, 23 cm⁻¹, 4.4 km/s, 21 ps, 1.4%; branch 2 at q = (1/17, 0, 0), ×6, 17 cm⁻¹, 3.2 km/s, 11 ps, 1.3%. The modes nearest Γ also stand for the longer waves that the mesh misses, so their shares, and those of the lowest frequencies, depend on the mesh. The four-phonon rates are sampled at random, so the lifetime and share of a mode that is scattered mostly that way can be far off.", "It would be 29% higher without four-phonon scattering, the same with one isotope of each element, and 1% lower by relaxation times, which treat every collision as resisting the flow. Tunnelling between modes gives 19% of it, or 0.47 W/(m K), which is left out of the shares of the heat above. Our own correction for the longest sound waves, which phono3py's mesh samples poorly, gives 7% of the conductivity. In grains of 100 nm, whose walls scatter every phonon, it is 2.22 W/(m K), or 88% as much. That includes 0.47 W/(m K) of tunnelling, which was calculated again with the walls' scattering added to the modes' widths. Of the heat in those grains, tunnelling aside, half is carried below 87 cm⁻¹ and nine tenths below 431, and the lowest three branches carry 57%. With tunnelling, the conductivity within such a grain is 2.29 W/(m K) along a, 2.29 along b and 2.07 along c. Tunnelling isn't calculated again for the mean values without four-phonon scattering and with one isotope of each element, but is held at 0.47 W/(m K).", "By the fitted force constants, the lowest optical mode at Γ is 103 cm⁻¹, moving the atoms mostly perpendicular to c, with 97% of its kinetic energy on Lu; and the lowest mode of the waves that double the cell, at A, is 58 cm⁻¹, moving the atoms mostly perpendicular to c, with 94% of its kinetic energy on Lu. A mode can be low because its atoms are heavy, so these shares needn't show which atom is held most loosely.", "At 600 K its phonons are strongly damped. Heat then also shifts their frequencies, which is left out, and can change the value by a third or more.", "A separate calculation of its harmonic spectrum, by frozen waves, found no imaginary mode at its own wavevectors.", "The remaining notes are on the crystal's structure and ground state.", "The crystal lies 81 meV per atom above another structure of this formula, a measured one (COD 1537844) in space group Ia-3."]}, "run_times": {"this_property": ["Drawing of randomly displaced supercells: 1 s on 4 vCPUs (AMD EPYC).", "r²SCAN single point, 118 runs: from 9 s (20 atoms, 2×2×2 k-mesh) to 46 s (30 atoms, 18 k-points) on 4 vCPUs (Intel Xeon), summing to 40 min.", "r²SCAN DFPT permittivity and Born charges with their ground state (5 atoms, 196 k-points, further k-points of its own for the field's response): 14 s on 4 vCPUs (Intel Xeon).", "phono3py and FourPhonon, phonon Boltzmann transport with three-phonon scattering and randomly sampled four-phonon processes, after a fit of force constants to given forces (5 atoms, 3,179 three-phonon q-points): 4.5 min on 16 vCPUs (Intel Xeon).", "Together these used 3.9 vCPU-hours."]}}